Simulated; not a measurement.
{"formula": "RbNaAg2Br4", "space_group": "I222", "property": "spin–orbit splittings at the band edges", "method": {"name": "r²SCAN with spin–orbit coupling", "program": "dft", "known_error": "In our tests on 11 semiconductors with no atom heavier than tellurium, r²SCAN's split-off energies were typically 5% under the measured ones (in Carrier and Wei, arXiv:cond-mat/0403409), while its gaps are usually too narrow, and its spin splittings have had only one test against measurement (Sakano et al., arXiv:1205.3005)."}, "notes": ["The bands, and so the gap, were made self-consistent with spin–orbit coupling, with no atom moved.", "Coordinates of k are in the reciprocal axes of the conventional cell.", "The remaining notes are on the crystal's structure and ground state.", "r²SCAN+rVV10 puts Cu's and Ag's filled d levels too high, so such a compound's gap is typically 1 to 2 eV too narrow, and can close."], "structure": {"cell": {"a": 7.434, "b": 7.842, "c": 8.31}, "sites": [["Rb", "2a", 0, 0, 0], ["Na", "2c", 0, 0, 0.5], ["Ag", "4j", 0, 0.5, 0.1752], ["Br", "8k", 0.2338, 0.2036, 0.3156]], "relaxed_in": "r²SCAN+rVV10", "starting_structure": "a calculated one from the Alexandria database"}, "values": {"r²SCAN_gap_without_the_coupling_eV": 1.86, "r²SCAN_gap_with_the_coupling_eV": 1.85, "valence_top_at": "zone-boundary point k = (0, 0, 1)", "conduction_bottom_at": "Γ", "valence_spin_splitting_meV": 0, "valence_spin_splitting_coefficient_α_eV_Å": "under 0.05", "conduction_spin_splitting_meV": 0, "conduction_spin_splitting_coefficient_α_eV_Å": "under 0.05"}, "ground_state": {"method": "r²SCAN+rVV10", "program": "dft", "energy_above_hull_meV_per_atom": 57, "magnetic_order": "none"}, "notes_on_the_results": {"notes": ["Without the coupling, neither edge is a threefold level that lies clear of the other bands, so no split-off energy is given.", "Spins at the valence edge: the band's two branches lie within 1 meV of each other. Near the zone-boundary point k = (0, 0, 1) they have no splitting that is linear in k, or one with a coefficient under 0.05 eV Å. The fit gives about 0.019, which is too small to be resolved here.", "Spins at the conduction edge: the band's two branches lie within 1 meV of each other. Near Γ they have no splitting that is linear in k, or one with a coefficient under 0.05 eV Å. The fit gives about 0.030, which is too small to be resolved here."]}, "run_times": {"this_property": ["r²SCAN single point, 2 runs (8 atoms): 12 s (45 k-points) and 27 s (192 k-points) on 4 vCPUs (Intel Xeon).", "r²SCAN single point with band energies, 2 runs (8 atoms, 45 k-points): 12 s (bands at 16 k-points) and 22 s (bands at 51 k-points) on 4 vCPUs (Intel Xeon).", "r²SCAN+SOC single point with band energies (8 atoms, 45 k-points, with a search for the band edges over many further k-points): 49 s on 16 vCPUs (Intel Xeon).", "Together these used 18 vCPU-minutes."]}}